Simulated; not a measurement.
{"film": "amorphous In–Ga–Zn oxide (In:Ga:Zn = 1:4:1)", "defect": "one H in an oxygen vacancy", "method": "Plane-wave PAW DFT in VASP 6.6.1, with the potentials In_d, Ga_d_GW, Zn, O and H, at 450 eV, in a periodic amorphous cell of about 72 metal atoms, made self-consistent at the one k-point (¼, ¼, ¼). Each run begins with a rough one in PBEsol, which in a charged cell gives a BRMIX warning, as it starts from neutral atoms. Every run is a single point at a structure that r²SCAN relaxed in our DFT code, in a cell that a learned potential had quenched. A defect's structure is a minimum from a search about one site. It needn't be the lowest there, nor its charge the stable one. The cell has one defect for about 100 O, and a uniform background cancels any charge. Its O are matched to the perfect film's by the least movement, which also names any vacant site, and a distance from the defect is from the nearest of that site and its H. r²SCAN and LAK are meta-GGAs, and HSE06 is a screened hybrid. A hyperfine coupling, as ESR or ENDOR sees it, is between the cell's one unpaired electron and a nucleus, with the atoms at rest, scalar relativity and no spin–orbit coupling. It has an isotropic (Fermi contact) part and a dipolar one, and its principal values include both. The core's polarisation is included for O, and left out for the metals. The nuclear g-factors are 5.586 for ¹H, −0.758 for ¹⁷O, 1.231 for ¹¹⁵In, 1.344 for ⁶⁹Ga and 0.350 for ⁶⁷Zn, from PySCF's table. An atom's spin is that within its own sphere, so the atoms' spins add up to less than one, and H's small sphere holds only about 37% of a neutral H atom's. The spread is the share of the atoms over which the spin lies, by the participation ratio of their spins' sizes. The pattern's standard deviation is that in field of all the ESR lines together, resolved splittings included, from the couplings of all the cell's In, Ga and H, taken as those isotopes, over all directions, at a g of 2 and in a much greater field. It isn't one line's width, and where one nucleus gives most of it, ESR may see separate lines. In, Ga and Zn count as bonded to O within 2.65, 2.35 and 2.5 Å, and to H within 2.45, 2.2 and 2.25, and H to O within 1.3.", "film's_making": "The film is modelled by 8 cubic, periodic and stoichiometric cells of 174 atoms, with no surface and no hydrogen of their own. A learned potential cooled each from a melt, at 10 K/ps from 1,900 to 700 K, at no pressure. r²SCAN relaxed the cells to zero pressure, though a cube keeps a shear stress of about 1 GPa, and aged them: it put a vacancy (neutral, and +2) or a proton at each O, or a hydride beside each metal atom, relaxed, undid that and relaxed again, and kept any form that was over 0.04 eV lower with no O–O or metal–metal bond. A wider search can still find lower ones. A sputtered or ALD film isn't made so, and its structure may differ.", "known_errors": "Such a form is almost never the stable one, and many sites have none. Of about 2,100, 99% lay over the mean of the two neighbouring charges in HSE06, and a neutral H atom by 1.7 to 3.2 eV. In eight small radicals in r²SCAN, each element's largest principal values were on average within 3% of those of PySCF with all electrons. In another, whose spin lies in a p orbital of O, r²SCAN's isotropic part there was 50% too large, and HSE06's 4%. At a Zn with spin in its d shell, the core's term that is left out can exceed the isotropic coupling. In six defects' cells in r²SCAN, four k-points moved the largest isotropic coupling by at most 3%, though in three the gap closed, so a larger cell, which wasn't tried, might not hold the electron so. LAK's and HSE06's values are at r²SCAN's structure, and would differ at their own. No second code has repeated a film.", "lab_check": "Against the largest principal values at ten nuclei, of interstitial Zn in ZnSe, H in CaF₂, muonium in MgO and the radicals ZnH, GaO and InO, HSE06's median miss was 5%, with eight within 30%, which passes our bars of 15% and three quarters. r²SCAN's was 5%, and LAK's 6%. But the only Ga and In among them, in GaO and InO, were 46 and 68% too small in HSE06, 30 and 44% in r²SCAN, and 10 and 12% in LAK. We found no measured coupling of a vacancy, or in a film.", "series": "Hyperfine couplings: single H atoms in oxygen vacancies in amorphous In–Ga–Zn oxide (In:Ga:Zn = 1:4:1)", "cell": {"name": "cell 7, site 161", "atoms_with_no_defect": "In12 Ga48 Zn12 O102", "side_Å": 12.89, "film's_density_g/cm³": 5.53}, "charge": "0", "hydrogen_is": "H on metal", "metals_about_the_vacant_site_in_the_perfect_film": "InGaZn2", "atoms_within_4_Å_of_the_defect_or_described_below,_by_their_numbers_in_this_cell,_xyz_in_Å": "the vacant site: -0.34 -0.15 0.47; H 173: 0.00 0.00 0.00; Zn 62: 0.63 1.03 1.16; Zn 71: -1.85 0.88 -0.15; O 102: -2.25 -0.46 1.30; In 10: 1.03 -1.80 -0.56; Ga 35: -0.69 -1.20 2.34; O 152: 0.79 -2.01 1.46; O 124: 0.41 0.24 2.91; O 94: -1.75 0.04 -1.93; O 141: -0.64 2.56 0.59; O 110: 0.96 1.82 -1.87; O 85: 2.76 -0.50 -0.87; O 139: 0.97 -1.15 -2.62; O 101: 2.29 1.84 0.72; Ga 20: 2.60 1.33 -1.09; In 3: -0.22 0.54 -3.21; Ga 53: 0.08 3.22 -1.04; O 162: -0.46 -3.06 -1.41; Ga 23: -3.40 -1.80 0.45; O 136: -1.95 -0.44 3.80; Ga 33: -3.26 0.62 2.75; O 119: -2.42 -3.33 0.77; O 90: -3.17 2.10 -0.78; O 157: -0.93 -2.88 3.14; Ga 16: -0.95 3.19 2.37; O 93: 3.07 -0.55 2.43; Zn 66: 0.99 2.68 4.04; In 2: -0.43 2.74 -5.64; In 11: -1.65 6.22 4.41; O 122: -0.84 4.94 2.84", "about_this_form": ["A wider search in r²SCAN has since found a lower form at this site and charge."], "electrons": "one more than O²⁻, OH⁻, H⁻ and H₂ need", "spin's_spread": {"r²SCAN": 0.04, "LAK": 0.04, "HSE06": 0.037}, "atom_with_the_most_spin_in_its_sphere": {"r²SCAN": "Ga 16", "LAK": "Ga 16", "HSE06": "Ga 16"}, "nuclei,_which_are_any_H_and_the_atoms_with_the_most_spin_or_contact_density": [{"nucleus": "¹H of atom 173", "neighbours_(and_how_many_O_each_metal_has)": "Zn at 1.67 Å (3 O), Zn at 2.05 Å (4 O), In at 2.15 Å (5 O); nearest O at 2.60 and 2.61 Å", "spin_in_s,_p_and_d": {"r²SCAN": "0.001 0.000 0.000", "LAK": "0.001 0.000 0.000", "HSE06": "0.001 0.000 0.000"}, "isotropic_coupling_MHz": {"r²SCAN": 3.2, "LAK": 2.1, "HSE06": 2.3}, "principal_values_MHz": {"r²SCAN": [2.0, 2.5, 5.0], "LAK": [0.9, 1.4, 3.9], "HSE06": [1.1, 1.6, 4.3]}}, {"nucleus": "⁶⁹Ga of atom 16", "neighbours": "O at 1.82, 1.87 and 1.91 Å; nearest metal Zn at 2.61 Å", "from_the_defect_Å": 3.89, "in_the_perfect_film": "O at 1.82, 1.87, 1.88 and 1.90 Å; nearest metal Ga at 3.10 Å", "moved_from_there_Å": 1.67, "spin_in_s,_p_and_d": {"r²SCAN": "0.088 0.096 0.017", "LAK": "0.092 0.099 0.016", "HSE06": "0.094 0.102 0.019"}, "isotropic_coupling_MHz": {"r²SCAN": 1718, "LAK": 1770, "HSE06": 1792}, "principal_values_MHz": {"r²SCAN": [1649, 1652, 1853], "LAK": [1696, 1698, 1916], "HSE06": [1720, 1722, 1935]}}, {"nucleus": "⁶⁷Zn of atom 66", "neighbours": "O at 1.91, 1.96 and 1.96 Å; nearest metal Ga at 2.61 Å", "from_the_defect_Å": 4.74, "in_the_perfect_film": "O at 1.85, 1.97, 1.99 and 2.07 Å; nearest metal Ga at 2.79 Å", "moved_from_there_Å": 0.18, "spin_in_s,_p_and_d": {"r²SCAN": "0.040 0.052 0.020", "LAK": "0.040 0.054 0.018", "HSE06": "0.043 0.055 0.017"}, "isotropic_coupling_MHz": {"r²SCAN": 178, "LAK": 169, "HSE06": 183}, "principal_values_MHz": {"r²SCAN": [165, 167, 201], "LAK": [156, 157, 193], "HSE06": [171, 172, 206]}}, {"nucleus": "¹⁷O of atom 122", "neighbours_(and_how_many_O_each_metal_has)": "Ga at 1.82 Å (3 O), Ga at 1.99 Å (5 O), In at 2.18 Å (5 O)", "from_the_defect_Å": 5.64, "in_the_perfect_film": "Ga at 1.82 Å (4 O), Ga at 1.98 Å (5 O), In at 2.22 Å (5 O)", "moved_from_there_Å": 0.13, "spin_in_s,_p_and_d": {"r²SCAN": "0.005 0.086 0.000", "LAK": "0.006 0.086 0.000", "HSE06": "0.006 0.083 0.000"}, "isotropic_coupling_MHz": {"r²SCAN": -47.6, "LAK": -51.1, "HSE06": -45.9}, "principal_values_MHz": {"r²SCAN": [-30.1, -30.5, -82.2], "LAK": [-34.7, -35.4, -83.2], "HSE06": [-28.6, -29.0, -80.1]}}, {"nucleus": "¹⁷O of atom 141", "neighbours_(and_how_many_O_each_metal_has)": "Ga at 1.90 Å (4 O), Ga at 1.91 Å (3 O), Zn at 2.07 Å (3 O), Zn at 2.20 Å (4 O)", "from_the_defect_Å": 2.7, "in_the_perfect_film": "Ga at 1.87 Å (4 O), Ga at 1.88 Å (4 O), Zn at 1.97 Å (4 O), Zn at 2.50 Å (5 O)", "moved_from_there_Å": 0.29, "spin_in_s,_p_and_d": {"r²SCAN": "0.009 0.054 0.000", "LAK": "0.009 0.057 0.000", "HSE06": "0.009 0.052 0.000"}, "isotropic_coupling_MHz": {"r²SCAN": -81, "LAK": -81, "HSE06": -82}, "principal_values_MHz": {"r²SCAN": [-70, -70, -103], "LAK": [-71, -71, -102], "HSE06": [-71, -71, -104]}}, {"nucleus": "¹¹⁵In of atom 2", "neighbours": "O at 2.07, 2.08, 2.09, 2.10 and 2.29 Å; nearest metal Ga at 3.05 Å", "from_the_defect_Å": 6.28, "in_the_perfect_film": "O at 2.00, 2.08, 2.09, 2.10 and 2.24 Å; nearest metal Ga at 3.02 Å", "moved_from_there_Å": 0.11, "spin_in_s,_p_and_d": {"r²SCAN": "0.003 0.002 0.001", "LAK": "0.003 0.003 0.001", "HSE06": "0.003 0.002 0.001"}, "isotropic_coupling_MHz": {"r²SCAN": 106, "LAK": 88, "HSE06": 90}, "principal_values_MHz": {"r²SCAN": [103, 103, 112], "LAK": [85, 85, 93], "HSE06": [87, 87, 96]}}, {"nucleus": "¹¹⁵In of atom 11", "neighbours": "O at 2.10, 2.13, 2.14, 2.15 and 2.18 Å; nearest metal Ga at 2.98 Å", "from_the_defect_Å": 7.6, "in_the_perfect_film": "O at 2.11, 2.11, 2.13, 2.14 and 2.22 Å; nearest metal Ga at 2.97 Å", "moved_from_there_Å": 0.11, "spin_in_s,_p_and_d": {"r²SCAN": "0.003 0.001 0.001", "LAK": "0.002 0.001 0.001", "HSE06": "0.003 0.001 0.001"}, "isotropic_coupling_MHz": {"r²SCAN": 84.4, "LAK": 65.4, "HSE06": 70.9}, "principal_values_MHz": {"r²SCAN": [81.6, 82.4, 89.2], "LAK": [62.5, 63.4, 70.3], "HSE06": [68.2, 68.7, 75.9]}}], "ESR_pattern's_standard_deviation_mT": {"whole": {"r²SCAN": 70.2, "LAK": 71.8, "HSE06": 72.7}, "without_the_nucleus_that_adds_most": {"r²SCAN": 14.4, "LAK": 11.7, "HSE06": 12.1}}, "run_times": ["r²SCAN single point with spin, and hyperfine couplings, in VASP (174 atoms): 2,244 s on 16 vCPUs (Intel Xeon).", "LAK single point with spin, and hyperfine couplings, in VASP (174 atoms): 3,099 s on 16 vCPUs (AMD EPYC).", "HSE06 single point with spin, and hyperfine couplings, in VASP (174 atoms): 2,370 s on 32 vCPUs (AMD EPYC)."]}